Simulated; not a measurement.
{"formula": "CoNi", "space_group": "Cm", "property": "Bader charges", "method": {"name": "r²SCAN, with Bader's analysis of the density", "program": "our DFT code", "known_error": "In our tests on over 100 crystals, our DFT code's and VASP's mean charges of an element differed by 0.01 e in the median, and by about 0.3 e at most, in perchlorates, where our DFT code's match a calculation with all the electrons."}, "notes": ["A Bader charge is not an oxidation state: in a salt it's usually smaller, and in an alloy it also counts how the atoms share the space.", "Our own script averages the atoms' charges, and gives any maximum of the density on a bond between two like atoms of a non-metal or metalloid to those atoms.", "Electrons between the atoms, as in an electride, count as an atom's unless the density has a maximum there.", "The remaining notes are on the crystal's structure and ground state.", "r²SCAN puts the magnetic metals Cr, Fe and Co too low in energy beside many of their compounds, so one that has been made can seem unstable, most of all where that element is among its competing phases.", "r²SCAN can give a metal moments that are too large, or that the real one lacks, and can choose the wrong order."], "values": {"mean_charges_e": {"Co": 0.12, "Ni": -0.12}, "mean_basin_volumes_Å3": {"Co": 10.5, "Ni": 10.7}}, "structure": {"cell": {"a": 9.128, "b": 2.45, "c": 5.879, "beta": 104.65}, "sites": [["Co", "2a", 0, 0, 0], ["Co", "2a", 0.0575, 0, 0.6164], ["Co", "2a", 0.3896, 0, 0.2806], ["Ni", "2a", 0.3342, 0, 0.6675], ["Ni", "2a", 0.666, 0, 0.3328], ["Ni", "2a", 0.7237, 0, 0.9486]], "relaxed_in": "r²SCAN", "starting_structure": "a calculated one from the Alexandria database"}, "ground_state": {"method": "r²SCAN", "program": "our DFT code", "energy_above_hull_meV_per_atom": 28, "magnetic_order": "ferromagnetic"}, "notes_on_the_results": {"notes": ["The remaining notes are on the crystal's structure and ground state.", "The crystal lies 28 meV per atom above another structure of this formula, one from our own calculations in space group Pmma."]}, "run_times": {"this_property": ["Our DFT code, r²SCAN single point with Bader charges (6 atoms, 1,536 k-points, spin-polarised): 2.1 min on 16 vCPUs (Intel Xeon)."]}}